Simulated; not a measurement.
{"formula": "K2NpSbO6", "space_group": "Fm-3m", "property": "effective masses", "method": {"name": "r²SCAN without spin–orbit coupling or phonons, as the bare bands' conductivity masses, averaged over each edge's carriers at 300 K", "program": "The DFT code and BoltzTraP2 26.3.1", "known_error": "We have no test on magnets or on f bands, whose masses depend strongly on the functional."}, "notes": ["The distance to the next band is the least at one k-point, among the states within 0.1 eV of the edge.", "The masses are averaged over magnetic domains.", "A density-of-states mass is that of one band with both spins which would hold as many carriers.", "The moments are held in their order, which a real crystal may have lost at 300 K. Another order, even of nearly the same energy, can halve or double a heavy mass.", "In reality an actinide's 5f bands are much changed by spin–orbit coupling and by correlation, which are left out, so the figures for any edge that is made of them are only a rough guide.", "The remaining notes are on the crystal's structure and ground state.", "A partly filled 5f shell has several states in r²SCAN, and a calculation can end in one that is up to 0.1 eV per atom above the lowest, with another gap and another ranking of the magnetic orders.", "The ground state's moments on neptunium are the spins alone, without the orbital moments that spin–orbit coupling brings. The real moments on neptunium, and their order, may be quite different, or they may vanish.", "r²SCAN puts the filled 5f levels of neptunium too high and the empty ones too low, so the real gap may be much wider than r²SCAN's, as it was by 1.5 to 2 eV in our tests of three dioxides.", "r²SCAN can choose the wrong magnetic order, or give one to a crystal that really has none."], "caution": "Some of these results are doubtful; see the notes after them.", "values": {"electron_mass_mₑ": 1.6, "electron_density_of_states_mass_mₑ": 2.2, "effective_density_of_conduction_states_at_300_K_per_cm3": 8.3e+19, "conduction_bottom_at": "L", "distance_to_the_next_conduction_band_of_its_spin_eV": 0.55, "distance_to_the_conduction_bottom_of_the_other_spin_eV": 1.06, "hole_mass_mₑ": 2.6, "hole_density_of_states_mass_mₑ": 1.6, "effective_density_of_valence_states_at_300_K_per_cm3": 5.1e+19, "valence_top_at": "L", "distance_to_the_next_valence_band_of_its_spin_eV": 0.85, "distance_to_the_valence_top_of_the_other_spin_eV": 1.66}, "structure": {"cell": {"a": 8.259}, "sites": [["K", "8c", 0.25, 0.25, 0.25], ["Np", "4a", 0, 0, 0], ["Sb", "4b", 0.5, 0.5, 0.5], ["O", "24e", 0.2587, 0, 0]], "relaxed_in": "r²SCAN", "starting_structure": "a calculated one from the Alexandria database"}, "ground_state": {"method": "r²SCAN", "program": "dft", "energy_above_hull_meV_per_atom": 15, "magnetic_order": "ferromagnetic", "kind_of_order_is_decided_in_this_method": false}, "notes_on_the_results": {"notes": ["The gap of these bands, 0.31 eV, is well under HSE06's, 2.10, so their edges may be other states than the real ones, or have other shapes.", "The remaining notes are on the crystal's structure and ground state.", "A distortion to a lower symmetry strains the crystal by up to 0.4%, which is averaged out in the structure that is given."]}, "run_times": {"this_property": ["r²SCAN single point with band energies, 5 runs (10 atoms, 320 k-points, spin-polarised): from 12 s (bands at 44 k-points) to 21 s (bands at 320 k-points) on 16 vCPUs (Intel Xeon), summing to 80 s.", "BoltzTraP2, band interpolation and Boltzmann transport (10 atoms, 2 bands, 473 irreducible k-points): 3 s on 4 vCPUs (AMD EPYC).", "Together these used 22 vCPU-minutes."]}}